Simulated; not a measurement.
{"formula": "SeS2", "space_group": "C2", "property": "large polarons", "method": {"name": "r²SCAN+rVV10, by Fröhlich's model and Feynman's solution of it, from the band masses, the Born charges and the vibrations at Γ, with the response to a field in r²SCAN", "program": "dft", "known_error": "In our tests on six simple semiconductors and halides, the electrons' coupling lay within 20% of the value that follows from measurements in five (listed by Devreese, arXiv:cond-mat/0004497) and was half of it in CuCl (whose measured phonon we took from memory), and holes, edges of d or f bands and compounds of Pb, Bi or Po weren't tested."}, "notes": ["Spin–orbit coupling is left out. Where an edge is made of the levels of Se, other than s levels, it can change that carrier's mass severalfold, and the other values change with the mass.", "Masses are in electron masses, at the polar phonons' energy from each band edge, and α is the Fröhlich coupling. The model leaves out short-range forces, which can trap a carrier whatever its α.", "Here k is in the reciprocal vectors of the cell that is given.", "The remaining notes are on the crystal's structure and ground state.", "The gap in r²SCAN+rVV10 is typically 20 to 30% too narrow, by our tests."], "structure": {"cell": {"a": 7.698, "b": 4.287, "c": 4.612, "beta": 90.78}, "sites": [["Se", "2a", 0, 0, 0], ["S", "4c", 0.0955, 0.3271, 0.3458]], "relaxed_in": "r²SCAN+rVV10", "starting_structure": "a calculated one from the Alexandria database"}, "values": {"electron_frohlich_coupling": 0.172, "electron_polaron_binding_meV": 3.8, "electron_polaron_mass_m_e": 0.95, "hole_frohlich_coupling": 0.16, "hole_polaron_binding_meV": 3.6, "hole_polaron_mass_m_e": 0.64, "mean_longitudinal_polar_phonon_meV": 22}, "ground_state": {"method": "r²SCAN+rVV10", "program": "dft", "energy_above_hull_meV_per_atom": 49, "magnetic_order": "none"}, "notes_on_the_results": {"notes": ["ε∞ is 6.53 and ε₀ is 6.85, and 1/ε∞ − 1/ε₀, as a mean over directions, is 0.00701. The longitudinal polar modes that screen most lie between 15 and 27 meV.", "Electrons, at the zone-boundary point k = (0, 0, 0.5): the conductivity mass is 0.92, and α uses ⟨√m⟩² = 1.0. Summed over the polar modes, α is 0.17, and with a mean phonon of 22 meV the length √(ħ/2mω) is 13.2 Å. The polaron is bound by 3.8 meV, and its mass is 0.95. With the band's anisotropy, the coupling is taken to add to the polaron's mass as α = 0.20 would in a round band. By direction and band, the masses run from about 0.48 to 1.8 or more, so one mass stands for them only roughly. Another valley at a point near k = (1, 0.34, −0.5), 0.09 eV further from the gap, is left out.", "Holes, at the zone-boundary point k = (0.5, 0.5, −0.5): the conductivity mass is 0.62, and α uses ⟨√m⟩² = 0.83. Summed over the polar modes, α is 0.16, and with a mean phonon of 22 meV the length √(ħ/2mω) is 14.3 Å. The polaron is bound by 3.6 meV, and its mass is 0.64. With the band's anisotropy, the coupling is taken to add to the polaron's mass as α = 0.22 would in a round band. By direction and band, the masses run from about 0.26 to 3.1 or more, so one mass stands for them only roughly."]}, "run_times": {"this_property": ["r²SCAN+rVV10 finite-difference Γ-point phonons with their ground state (3 atoms, 200 k-points): 17 s on 16 vCPUs (AMD EPYC).", "r²SCAN DFPT permittivity and Born charges with their ground state (3 atoms, 200 k-points, further k-points of its own for the field's response): 39 s on 4 vCPUs (AMD EPYC).", "r²SCAN+rVV10 single point with band energies, 7 runs (3 atoms, 120 k-points): from 4 s (bands at 15 k-points) to 11 s (bands at 189 k-points) on 4 vCPUs (AMD EPYC), summing to 46 s.", "Together these used 10 vCPU-minutes."]}}